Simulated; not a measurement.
{"formula": "CrMnAs", "space_group": "F-43m", "property": "optical response and colour of a metal", "method": {"name": "r²SCAN", "program": "dft", "known_error": "In our tests on 21 metals, its reflectance near 633 nm missed the measured one by 4 percentage points in the median, but by 19 to 28 in copper, TiN and AuAl₂, and in an earlier test by 38 in VN."}, "notes": ["The spectrum is that of independent particles, without local fields or spin–orbit coupling. The free electrons' damping isn't calculated, but taken as 0.1 eV. The transitions between bands are smeared by 0.1 eV, and their lifetimes, which would smooth peaks and dips, are left out.", "A reflectance is a flat surface's at normal incidence, and the colour is that of its mirror reflection in daylight. They and ε are means over polarisations. The film is free-standing and has that mean ε, and the sunlight is AM1.5G. The sphere is far smaller than the wavelength, and a value for a range is a mean over photon energy. The dip is the lowest clear local minimum from 390 to 750 nm, and its place is only rough.", "These are the figures of the magnetic order that is given, and can change much with that order. The plasma energy and colour can be far off if the moments are false.", "The lowest plasmon is taken as the first energy at which ε₁ rises through zero with an ε₂ under 2, or under 5 if that zero is sharp. The strongest peak of energy loss can lie far higher. Over 8 eV ε₁ often grazes zero, so the plasmon can be many eV wide, and another zero could have counted. Its energy hasn't been tested against measurement.", "The remaining notes are on the crystal's structure and ground state.", "r²SCAN puts the magnetic metals Cr, Fe and Co too low in energy beside many of their compounds, so one that has been made can seem unstable, most of all where that element is among its competing phases.", "r²SCAN can give a metal moments that are too large, or that the real one lacks, and can choose the wrong order.", "r²SCAN's large moments on Cr or Mn made several metals' volumes over 5% too large in our tests."], "caution": "The crystal's structure or ground state is in some doubt; see the notes after the results.", "values": {"unscreened_plasma_energy_of_free_electrons_eV": 4.37, "lowest_plasmon_eV": 16.12, "interband_onset_eV": null, "reflectance_percent": {"450 nm": 40, "550 nm": 39, "633 nm": 35, "650 nm": 34}, "permittivity_at_633_nm": {"ε1": 8.2, "ε2": 9.4}, "dip_in_reflectance": {"wavelength_nm": 690, "reflectance_percent": 33}, "interband_ε2": {"0.5 eV": 43, "0.75 eV": 12, "1 eV": 7.6, "1.25 eV": 7.9, "1.5 eV": 8.3, "2 eV": 9.6, "3 eV": 14, "5 eV": 11}, "colour_CIELAB": {"L*": 68, "a*": -1, "b*": -2, "C*": 3}, "sunlight_absorbed_by_an_opaque_piece_percent": 54, "daylight_through_a_10_nm_film_percent": 36, "absorption_of_a_small_sphere_in_water_um2_per_um3": {"400 to 700 nm": 11, "700 to 1350 nm": 11}, "mean_interband_ε2_from_800_to_2500_nm": 12}, "structure": {"cell": {"a": 5.819}, "sites": [["Cr", "4a", 0, 0, 0], ["Mn", "4c", 0.25, 0.25, 0.25], ["As", "4b", 0.5, 0.5, 0.5]], "relaxed_in": "r²SCAN", "starting_structure": "a calculated one from the Open Quantum Materials Database"}, "ground_state": {"method": "r²SCAN", "program": "dft", "energy_above_hull_meV_per_atom": 143, "magnetic_order": "ferrimagnetic"}, "notes_on_the_results": {"notes": ["The mean ε₁ first rises through zero at 1.30 eV, but with an ε₂ of 8.9 that is too damped to count as a plasmon. The lowest zero that is sharp, or has little loss, is the plasmon at 16.12 eV.", "Up to 8 eV, the mean ε₂ of the transitions between bands has local peaks of 17 at 3.4 eV, 15 at 4.7 eV and 8.8 at 6.7 eV. It is already over 1 at 0.3 eV, the lowest energy that is looked at, so no onset is given. A clear window, in which it stays under 1 just above the plasmon, is looked for only where the plasmon lies under 5 eV.", "Between 0.5 and 5 eV, a small sphere of it in water absorbs with its most prominent peak at 3.83 eV, where its cross-section for each volume is 38 μm² per μm³ and ε is 0.53 + 8.9i. By 5 eV that cross-section has risen further, to 46. The sphere's plasmon needs ε₁ near −3.5 and a small ε₂.", "The remaining notes are on the crystal's structure and ground state.", "Another structure of this formula, one from the Materials Project in space group P4/nmm, lies 115 meV per atom below the crystal."]}, "run_times": {"this_property": ["r²SCAN single point with independent-particle optics (3 atoms, 16×16×16 k-mesh, 49 bands, k·p interpolation between the k-points, spin-polarised): 78 s on 4 vCPUs (Intel Xeon)."]}}